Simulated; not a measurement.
{"formula": "CuPtF6", "space_group": "Cc", "property": "electric field gradients and quadrupole couplings", "method": {"name": "r²SCAN+U (U = 3 eV on Cu)", "program": "dft", "known_error": "In our tests on 74 crystals, none a known magnet or with a U, 83 quadrupole couplings lay typically 10% from the measured ones, but small ones can be far off, and in four salts with nearly degenerate d orbitals Fe's Mössbauer splittings were mostly 1.6 to 3 times too large."}, "notes": ["The gradients are for atoms at rest. Vzz is the tensor's principal value of largest size. A coupling is the size of eQVzz/h, for the isotope's tabulated quadrupole moment Q (Stone, IAEA, INDC(NDS)-0833, 2021). A site's number counts its element's sites in the structure's order.", "Spin–orbit coupling is left out, which can move the gradients at and beside Pt. In our tests it moved some heavy elements' by next to nothing, and Bi's in Bi₂Se₃ by over half.", "The gradients are those of the magnetic state, whose order, uneven filling of the orbitals or slight distortion can give a site a gradient or an asymmetry that the structure's symmetry forbids. Where it makes a site's atoms differ, the largest is given. An NQR line leaves out the hyperfine field of that order, which would split it.", "The remaining notes are on the crystal's structure and ground state.", "In our tests on five chlorides and bromides, the gap in r²SCAN with a U was up to 1.5 eV too narrow. We have tested no fluoride, whose gap may be several eV too narrow.", "With spin–orbit coupling a gap in r²SCAN+U is usually too narrow, so it needn't be nearer the real one than the gap without.", "r²SCAN+U can choose the wrong magnetic order, or give one to a crystal that really has none.", "Where Cu is beyond divalent, the gap and the moments can be false: r²SCAN with a U gave both to LaCuO₃, whose films are paramagnetic metals (Wang et al., arXiv:2504.07369, 2025).", "With a U, an order of the d orbitals can distort a crystal far more than it really does."], "caution": "The crystal's structure or ground state is in some doubt; see the notes after the results.", "structure": {"cell": {"a": 4.866, "b": 8.462, "c": 9.293, "beta": 90.56}, "sites": [["Cu", "4a", 0, 0.1689, 0], ["Pt", "4a", 0.0117, 0.4839, 0.2502], ["F", "4a", 0.1694, 0.3192, 0.126], ["F", "4a", 0.1749, 0.3539, 0.6291], ["F", "4a", 0.1897, 0.0118, 0.6285], ["F", "4a", 0.3437, 0.4842, 0.3739], ["F", "4a", 0.3451, 0.1738, 0.8738], ["F", "4a", 0.3576, 0.1467, 0.37]], "relaxed_in": "r²SCAN+U (U = 3 eV on Cu)", "starting_structure": "a calculated one from the Alexandria database"}, "values": {"sites": {"Cu": {"Vzz_1e21_V_per_m2": 27.9, "asymmetry": 0.44, "Vzz_axis": "towards a neighbouring F", "isotope": "63Cu", "quadrupole_coupling_size_MHz": 149, "highest_NQR_line_MHz": 76.6}, "Pt": {"Vzz_1e21_V_per_m2": null}, "F1": {"Vzz_1e21_V_per_m2": 20.5, "asymmetry": 0.4}, "F2": {"Vzz_1e21_V_per_m2": 22.8, "asymmetry": 0.21}, "F3": {"Vzz_1e21_V_per_m2": 24.7, "asymmetry": 0.16}, "F4": {"Vzz_1e21_V_per_m2": 20.5, "asymmetry": 0.39}, "F5": {"Vzz_1e21_V_per_m2": 22.8, "asymmetry": 0.24}, "F6": {"Vzz_1e21_V_per_m2": 24.6, "asymmetry": 0.15}}}, "ground_state": {"method": "r²SCAN+U", "program": "dft", "energy_above_hull_meV_per_atom": 0, "magnetic_order": "ferromagnetic"}, "notes_on_the_results": {"notes": ["In 10²¹ V/m², Vzz comes out as −2.33 (asymmetry 0.39) at Pt. That isn't given as a value, since it's what is left of large parts that cancel, on which our codes have disagreed.", "By Löwdin's projections, Cu's d orbitals hold 9.12 electrons, and dxy + dx²−y² − (dxz + dyz)/2 − dz² is +0.77, with z along the axis of Vzz. These counts move charge from anions to cations, so they compare only between sites with like neighbours, and to about 0.03 electron. A positive imbalance makes Vzz more positive, but uneven p orbitals, which aren't counted, often outweigh it.", "The remaining notes are on the crystal's structure and ground state.", "The crystal's relaxation began in space group P-31c with 16 atoms in the primitive cell, and didn't keep that symmetry.", "The electrons with a U may settle in several states, and this is the lowest that a search found in this cell."]}, "run_times": {"this_property": ["r²SCAN+U single point with electric field gradients (16 atoms, 256 k-points, spin-polarised): 54 s on 16 vCPUs (AMD EPYC).", "r²SCAN+U single point (16 atoms, 256 k-points, spin-polarised): 63 s on 16 vCPUs (AMD EPYC).", "Together these used 31 vCPU-minutes."]}}